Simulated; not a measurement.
{"formula": "Ho2Si4CN6", "space_group": "P2_1/c", "property": "band gap under pressure", "method": {"name": "r²SCAN, from cells of slightly less and more volume with the shape and atoms relaxed, at 0 K", "program": "our DFT code", "known_error": "In our tests of r²SCAN on nine mostly stiff crystals without moments, the gap's dE/d ln V was on average 1.0 eV from the measured one and its dE/dP 7 meV per GPa, though a soft crystal's error per GPa can be many times that; none of those tests used our PAW files with 4f in the core."}, "notes": ["With 4f held in the core, the band edges are those of the other electrons, and the real crystal may have a 4f level between them.", "The remaining notes are on the crystal's structure and ground state.", "Ho is calculated as trivalent, with its 4f electrons held in the core, so their moment and levels are left out. Its PAW file is pslibrary's, regenerated with an added f projector that was set by agreement with VASP.", "The gap in r²SCAN is usually too narrow, but the 4f levels that are left out, above all Pr's and Tb's, can really lie inside a wide gap, and make the real one narrower still."], "caution": "Some of these results are doubtful; see the notes after them.", "structure": {"cell": {"a": 5.901, "b": 9.9, "c": 11.839, "beta": 119.6}, "sites": [["Ho", "4e", 0.1552, 0.0877, 0.4175], ["Ho", "4e", 0.1707, 0.0669, 0.9057], ["Si", "4e", 0.1786, 0.2269, 0.6589], ["Si", "4e", 0.2974, 0.7046, 0.8234], ["Si", "4e", 0.3354, 0.7124, 0.5792], ["Si", "4e", 0.4957, 0.521, 0.2502], ["C", "4e", 0.475, 0.7089, 0.247], ["N", "4e", 0.0056, 0.2099, 0.0014], ["N", "4e", 0.021, 0.2388, 0.2466], ["N", "4e", 0.2023, 0.0532, 0.6362], ["N", "4e", 0.2561, 0.5348, 0.7769], ["N", "4e", 0.4409, 0.5445, 0.6009], ["N", "4e", 0.4598, 0.7126, 0.9902]], "relaxed_in": "r²SCAN", "starting_structure": "a calculated one from the Materials Project"}, "values": {"gap_slope_with_pressure_meV_per_GPa": 20.2, "gap_slope_with_log_volume_eV": -3.58, "least_direct_gap_slope_with_log_volume_eV": null, "hydrostatic_bulk_modulus_GPa": 177}, "measured": ["Measured: bulk modulus 162 GPa (nitridocarbidosilicate, powder, high-pressure experiment)."], "ground_state": {"method": "r²SCAN", "program": "our DFT code", "energy_above_hull_meV_per_atom": 0, "band_gap_eV": 3.66, "magnetic_order_without_4f_moments": "none"}, "notes_on_the_results": {"notes": ["With 2% less and more volume (steps of 0.02 in ln V), and the shape and atoms relaxed, the pressure changes by +3.65 and −3.44 GPa, which is a bulk modulus of 177 GPa. Each 1% of volume changes a by 0.26%, b by 0.53% and c by 0.27%, and the angles too.", "The r²SCAN gap changes by +68 meV when squeezed and by −75 meV when stretched, so dE/d ln V is −3.58 eV and dE/dP is 20.2 meV per GPa.", "The least direct gap changes by +108 meV when squeezed and by −90 meV when stretched. Those make no single slope. The squeezed side alone gives a dE/d ln V of −5.42 eV and the stretched side −4.50, and neither counts as a result."]}, "run_times": {"this_property": ["Our DFT code, r²SCAN relaxation in a fixed cell, 9 runs (52 atoms, 72 k-points): from 29 s (2 steps) to 1.9 min (5 steps) on 16 vCPUs, summing to 8.7 min.", "Our DFT code, r²SCAN single point with band energies, 3 runs (52 atoms, 16 k-points): from 34 s (bands at 73 k-points) to 38 s (bands at 74 k-points) on 16 vCPUs (AMD EPYC), summing to 1.8 min.", "Together these used 2.8 vCPU-hours."]}}